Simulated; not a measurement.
{"material": "Pt(111) on SnO₂-ended BaSnO₃(001) (cubic perovskite structure)", "family": "metal films on oxides and halides", "design": {"metal": "Pt(111)", "substrate": "BaSnO3(001):SnO2"}, "interface": "Pt(111) on SnO₂-ended BaSnO₃(001) (cubic perovskite structure)", "metal_structure": "fcc", "model": "A clean film on a clean face, at 0 K. It is strained to a common cell with at least six of its atoms to a layer, and never to a smaller one or a multiple of that, even where the two lattices match, so it usually meets the face at many different sites. The work of adhesion is the work to part them, or twice the metal's surface energy if that is less. The contact angle follows from it by the Young–Dupré equation.", "method": "r²SCAN+rVV10 with PAW at 450 eV, in the DFT code. The learned potential PET-MAD searched for the face's reconstruction and the film's placing, and DFT relaxed the lowest that it found, with the ceramic's lower half held and the film's outer layers rigid. There is no dipole correction. Each material's crystal and surface energy, and an insulator's band edges, were calculated once beforehand, and aren't among this design's timed runs.", "check_against_measurements": {"summary": "The work of adhesion was compared with published wetting, mostly read at second hand (Harding 1970, Ogino 1973, Li 1992, Gladkikh 2015, and others). Nearly all is of liquid drops, whose works were divided by 0.78, the median ratio of the liquids' measured tensions to the calculated surface energies. On 46 pairs, changes were 0.73 J/m² off, against 0.84 for predicting none, but changes of substrate alone were no better than predicting none, and Fe, Co and Ni on silica came out about 1 J/m² too low. So the least change is supported only for a change of metal. A single contact angle, fitted to all pairs, does better, at 0.60. Pairs that reacted in the laboratory were left out, though some are allowed here, such as Ti on MgO. The angle was not scored, and the height and the barrier are unchecked. Three pairs that were found later, on Y₂O₃ and BaTiO₃, were missed by 0.4 to 0.6 J/m², and leave those figures nearly as they are. Only 16 of the listed crystals were compared, so the rest are unchecked, as are films of Sb, Bi and compounds.", "properties": {"work of adhesion": {"bar": "missed, with an error in a change of 0.73 J/m² where at most 0.45 was allowed, and 73% of signs right where 80% were needed", "least_change_taken_as_resolved": "0.8 J/m²"}}, "failed": {"a work of adhesion's change between two substrates": "an error in a change of 0.68 J/m², against a bar of 0.45 and 0.60 for predicting no change"}}, "warnings": ["A barrier below about 1 eV may be no barrier at all, since r²SCAN's Fermi level stops near its own conduction edge, which lies up to 0.8 eV below HSE06's."], "work_of_adhesion_J_per_m2": 1.8, "work_to_part_J_per_m2": 1.8, "work_to_part_before_sides_relax_J_per_m2": 2.49, "work_to_part_by_PET_MAD_J_per_m2": 1.28, "contact_angle_degrees": 98, "metal_surface_energy_J_per_m2": 2.1, "ceramic_surface_energy_mean_of_both_faces_J_per_m2": 1.4, "first_layer_above_highest_ceramic_atom_angstrom": 2.15, "first_layer_to_nearest_ceramic_atom": {"Pt–Ba": {"least_angstrom": 4.58, "mean_angstrom": 4.82}, "Pt–O": {"least_angstrom": 2.13, "mean_angstrom": 2.76}, "Pt–Sn": {"least_angstrom": 2.58, "mean_angstrom": 3.01}}, "in_the_top_angstrom_of_a_cell_of_the_bare_face": "2 O and 1 Sn", "area_angstrom2": 101.8, "film_principal_strains": [0.0279, -0.0109], "angle_as_laid_between_film_shortest_in_plane_bond_and_face_shortest_repeat_degrees": 0.0, "k_mesh": [3, 2, 1], "electron_barrier_with_HSE06_edges_eV": 0.64, "ceramic_HSE06_gap_on_its_mesh_eV": 2.64, "barrier_range_over_the_middle_atoms_eV": 0.64, "barrier_definition": "The bulk's HSE06 conduction edge, lined up on the electrostatic potential at the slab's middle atoms, less the slab's r²SCAN+rVV10 Fermi level. The range is the span of those atoms' line-ups. That span is between single sites of a thin, relaxed slab, and isn't the mean's error. In 173 test designs the innermost atoms alone moved the mean by at most about 0.25 eV.", "bulk_HSE06_and_r2SCAN_edges_seconds_on_16_CPUs": 5, "structure_relaxed_by_PET_MAD": {"cell_angstrom": [[-8.237, 0.0, 0.0], [-4.118, -12.355, 0.0], [0.0, 0.0, 26.45]], "elements": ["Ba", "Ba", "Ba", "Ba", "Ba", "Ba", "O", "O", "O", "O", "O", "O", "Sn", "Sn", "Sn", "Sn", "Sn", "Sn", "O", "O", "O", "O", "O", "O", "O", "O", "O", "O", "O", "O", "Ba", "Ba", "Ba", "Ba", "Ba", "Ba", "O", "O", "O", "O", "O", "O", "Sn", "Sn", "Sn", "Sn", "Sn", "Sn", "O", "O", "O", "O", "O", "O", "O", "O", "O", "O", "O", "O", "Pt", "Pt", "Pt", "Pt", "Pt", "Pt", "Pt", "Pt", "Pt", "Pt", "Pt", "Pt", "Pt", "Pt", "Pt", "Pt", "Pt", "Pt", "Pt", "Pt", "Pt", "Pt", "Pt", "Pt", "Pt", "Pt", "Pt", "Pt", "Pt", "Pt", "Pt", "Pt", "Pt", "Pt", "Pt", "Pt", "Pt", "Pt", "Pt", "Pt", "Pt", "Pt", "Pt", "Pt", "Pt", "Pt", "Pt", "Pt", "Pt", "Pt", "Pt", "Pt", "Pt", "Pt", "Pt", "Pt", "Pt", "Pt", "Pt", "Pt"], "positions_angstrom": [[-8.236, -8.237, 5.596], [-8.236, -4.119, 5.596], [-4.118, -8.237, 5.596], [-4.118, -4.119, 5.596], [-4.118, -0.0, 5.596], [-8.236, -0.0, 5.596], [-6.177, -6.177, 5.5], [-6.177, -2.059, 5.5], [-2.059, -6.177, 5.5], [-2.059, -2.059, 5.5], [-6.177, -10.295, 5.5], [-10.296, -10.295, 5.5], [-6.178, -6.178, 7.538], [-6.178, -2.059, 7.538], [-2.059, -6.178, 7.538], [-2.059, -2.059, 7.538], [-6.178, -10.296, 7.538], [-10.296, -10.296, 7.538], [-8.237, -6.178, 7.538], [-8.237, -2.059, 7.538], [-4.118, -6.178, 7.538], [-4.118, -2.059, 7.538], [-8.237, -10.296, 7.538], [-4.118, -10.296, 7.538], [-6.178, -8.237, 7.538], [-6.178, -4.118, 7.538], [-10.296, -8.237, 7.538], [-2.059, -4.118, 7.538], [-2.059, 0.0, 7.538], [-6.178, 0.0, 7.538], [-8.237, -8.226, 9.66], [-8.238, -4.128, 9.659], [-4.12, -8.252, 9.56], [-4.12, -4.103, 9.558], [-4.119, 0.029, 9.55], [-0.003, -0.031, 9.548], [-6.317, -6.175, 9.719], [-6.312, -2.228, 9.632], [-1.922, -6.175, 9.719], [-1.928, -2.229, 9.63], [-6.309, -10.124, 9.63], [-10.165, -10.124, 9.629], [-6.112, -6.179, 11.749], [-6.112, -1.948, 11.664], [-10.364, -6.178, 11.748], [-2.126, -1.949, 11.662], [-6.112, -10.405, 11.661], [-10.362, -10.403, 11.659], [-8.238, -6.191, 11.964], [-8.238, -1.726, 11.982], [-4.119, -6.171, 11.29], [-4.119, -2.165, 11.32], [-8.238, -10.636, 11.962], [-4.118, -10.194, 11.319], [-6.397, -8.327, 11.952], [-6.419, -4.02, 11.953], [-10.078, -8.326, 11.951], [-1.819, -4.021, 11.951], [-6.178, -12.355, 11.188], [-10.3, -12.354, 11.186], [-15.082, -3.795, 14.061], [-9.64, -3.797, 14.061], [-16.475, -6.216, 14.096], [-12.362, -3.713, 14.253], [-11.007, -6.177, 14.25], [-9.633, -8.615, 14.064], [-13.712, -6.178, 14.252], [-12.358, -8.621, 14.261], [-10.982, -11.075, 14.152], [-15.081, -8.616, 14.066], [-13.735, -11.078, 14.153], [-8.24, -1.186, 14.027], [-16.475, -11.164, 14.016], [-10.978, -1.272, 14.151], [-13.742, -1.273, 14.153], [-15.115, -2.073, 16.405], [-9.606, -2.073, 16.404], [-8.242, -4.492, 16.34], [-12.361, -2.011, 16.472], [-10.975, -4.506, 16.486], [-9.59, -6.981, 16.453], [-13.746, -4.506, 16.488], [-12.36, -7.0, 16.506], [-10.97, -9.492, 16.468], [-15.132, -6.981, 16.454], [-13.751, -9.493, 16.468], [-12.361, -12.026, 16.385], [-16.479, -9.408, 16.295], [-15.128, -11.915, 16.407], [-17.83, -11.915, 16.406], [-6.869, -0.408, 18.684], [-9.614, -0.408, 18.684], [-8.242, -2.879, 18.684], [-12.36, -0.408, 18.684], [-10.987, -2.879, 18.684], [-9.614, -5.35, 18.684], [-13.732, -2.879, 18.684], [-12.36, -5.35, 18.684], [-10.987, -7.821, 18.684], [-15.105, -5.35, 18.684], [-13.732, -7.821, 18.684], [-12.36, -10.292, 18.684], [-16.478, -7.821, 18.684], [-15.105, -10.292, 18.684], [-17.851, -10.292, 18.684], [-15.105, -3.702, 20.95], [-9.614, -3.702, 20.95], [-16.478, -6.173, 20.95], [-12.36, -3.702, 20.95], [-10.987, -6.173, 20.95], [-9.614, -8.644, 20.95], [-13.732, -6.173, 20.95], [-12.36, -8.644, 20.95], [-10.987, -11.115, 20.95], [-15.105, -8.644, 20.95], [-13.732, -11.115, 20.95], [-8.242, -1.231, 20.95], [-16.478, -11.115, 20.95], [-10.987, -1.231, 20.95], [-13.732, -1.231, 20.95]]}, "structure_relaxed_by_DFT": {"cell_angstrom": [[-8.237, 0.0, 0.0], [-4.118, -12.355, 0.0], [0.0, 0.0, 26.45]], "elements": ["Ba", "Ba", "Ba", "Ba", "Ba", "Ba", "O", "O", "O", "O", "O", "O", "Sn", "Sn", "Sn", "Sn", "Sn", "Sn", "O", "O", "O", "O", "O", "O", "O", "O", "O", "O", "O", "O", "Ba", "Ba", "Ba", "Ba", "Ba", "Ba", "O", "O", "O", "O", "O", "O", "Sn", "Sn", "Sn", "Sn", "Sn", "Sn", "O", "O", "O", "O", "O", "O", "O", "O", "O", "O", "O", "O", "Pt", "Pt", "Pt", "Pt", "Pt", "Pt", "Pt", "Pt", "Pt", "Pt", "Pt", "Pt", "Pt", "Pt", "Pt", "Pt", "Pt", "Pt", "Pt", "Pt", "Pt", "Pt", "Pt", "Pt", "Pt", "Pt", "Pt", "Pt", "Pt", "Pt", "Pt", "Pt", "Pt", "Pt", "Pt", "Pt", "Pt", "Pt", "Pt", "Pt", "Pt", "Pt", "Pt", "Pt", "Pt", "Pt", "Pt", "Pt", "Pt", "Pt", "Pt", "Pt", "Pt", "Pt", "Pt", "Pt", "Pt", "Pt", "Pt", "Pt"], "positions_angstrom": [[-8.236, -8.237, 5.596], [-8.236, -4.119, 5.596], [-4.118, -8.237, 5.596], [-4.118, -4.119, 5.596], [-4.118, -0.0, 5.596], [-8.236, -0.0, 5.596], [-6.177, -6.177, 5.5], [-6.177, -2.059, 5.5], [-2.059, -6.177, 5.5], [-2.059, -2.059, 5.5], [-6.177, -10.295, 5.5], [-10.296, -10.295, 5.5], [-6.178, -6.178, 7.538], [-6.178, -2.059, 7.538], [-2.059, -6.178, 7.538], [-2.059, -2.059, 7.538], [-6.178, -10.296, 7.538], [-10.296, -10.296, 7.538], [-8.237, -6.178, 7.538], [-8.237, -2.059, 7.538], [-4.118, -6.178, 7.538], [-4.118, -2.059, 7.538], [-8.237, -10.296, 7.538], [-4.118, -10.296, 7.538], [-6.178, -8.237, 7.538], [-6.178, -4.118, 7.538], [-10.296, -8.237, 7.538], [-2.059, -4.118, 7.538], [-2.059, 0.0, 7.538], [-6.178, 0.0, 7.538], [-8.238, -8.228, 9.673], [-8.238, -4.118, 9.668], [-4.119, -8.251, 9.557], [-4.119, -4.092, 9.557], [-4.12, 0.041, 9.539], [-0.002, -0.036, 9.539], [-6.324, -6.172, 9.678], [-6.311, -2.221, 9.61], [-1.916, -6.173, 9.678], [-1.928, -2.222, 9.61], [-6.317, -10.122, 9.608], [-10.158, -10.123, 9.609], [-6.108, -6.166, 11.714], [-6.112, -1.936, 11.652], [-10.37, -6.167, 11.715], [-2.129, -1.935, 11.652], [-6.108, -10.404, 11.646], [-10.369, -10.405, 11.647], [-8.239, -6.18, 11.928], [-8.24, -1.708, 11.953], [-4.12, -6.168, 11.222], [-4.12, -2.152, 11.292], [-8.239, -10.619, 11.935], [-4.12, -10.204, 11.261], [-6.4, -8.323, 11.904], [-6.426, -4.006, 11.897], [-10.078, -8.324, 11.906], [-1.818, -4.007, 11.898], [-6.183, -12.348, 11.147], [-10.294, -12.348, 11.148], [-15.076, -3.743, 14.028], [-9.648, -3.746, 14.029], [-16.482, -6.161, 14.063], [-12.361, -3.654, 14.208], [-11.007, -6.141, 14.214], [-9.64, -8.574, 14.031], [-13.718, -6.136, 14.214], [-12.362, -8.572, 14.21], [-10.989, -11.032, 14.146], [-15.084, -8.569, 14.027], [-13.738, -11.03, 14.145], [-8.243, -1.138, 14.001], [-16.482, -11.112, 14.005], [-10.969, -1.224, 14.141], [-13.754, -1.224, 14.143], [-15.118, -2.098, 16.345], [-9.599, -2.097, 16.342], [-8.24, -4.537, 16.298], [-12.358, -2.025, 16.41], [-10.978, -4.506, 16.424], [-9.594, -7.003, 16.394], [-13.738, -4.506, 16.424], [-12.36, -6.985, 16.44], [-10.974, -9.472, 16.415], [-15.124, -7.006, 16.397], [-13.741, -9.474, 16.416], [-12.359, -12.028, 16.338], [-16.475, -9.438, 16.25], [-15.124, -11.924, 16.368], [-17.83, -11.922, 16.365], [-6.865, -0.436, 18.609], [-9.611, -0.436, 18.609], [-8.238, -2.906, 18.609], [-12.356, -0.436, 18.609], [-10.983, -2.906, 18.609], [-9.611, -5.378, 18.609], [-13.729, -2.906, 18.609], [-12.356, -5.378, 18.609], [-10.983, -7.848, 18.609], [-15.102, -5.378, 18.609], [-13.729, -7.848, 18.609], [-12.356, -10.319, 18.609], [-16.474, -7.848, 18.609], [-15.102, -10.319, 18.609], [-17.847, -10.319, 18.609], [-15.102, -3.73, 20.875], [-9.611, -3.73, 20.875], [-16.474, -6.201, 20.875], [-12.356, -3.73, 20.875], [-10.983, -6.201, 20.875], [-9.611, -8.672, 20.875], [-13.729, -6.201, 20.875], [-12.356, -8.672, 20.875], [-10.983, -11.143, 20.875], [-15.102, -8.672, 20.875], [-13.729, -11.143, 20.875], [-8.238, -1.259, 20.875], [-16.474, -11.143, 20.875], [-10.983, -1.259, 20.875], [-13.729, -1.259, 20.875]]}, "notes_on_the_results": {"warnings": ["The ceramic's highest atom, from which the height is taken, is one O that stands 0.30 Å higher than the top of the bare face. It needn't have risen alone."]}, "run_times": ["search of a film's placings with PET-MAD (120 atoms): 107 s on 16 vCPUs (AMD EPYC).", "r²SCAN+rVV10 relaxation of a slab, 5 runs (60 to 120 atoms): 42 to 229 s each on 16 vCPUs (AMD EPYC).", "r²SCAN+rVV10 levels of a slab (120 atoms): 96 s on 16 vCPUs (Intel Xeon)."]}